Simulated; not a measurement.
{"step": "a step that breaks Al136–H293 and N291–H295 and forms H293–H295, which the search gave in place of Al–H + HF → Al–F + H₂", "site": "a dangling bond on Al, backed by three N", "place": "0.7 Å into the Al₀.₂₅Ga₀.₇₅N from interface 1, the metal face, (0001), of Al₀.₂₅Ga₀.₇₅N under Si₃N₄", "stack": "Si₃N₄ on the polar faces of Al₀.₂₅Ga₀.₇₅N", "model": "The clean cell has 292 atoms and is 11.5 × 11.5 Å in the plane. It repeats 12 Å of Al₀.₂₅Ga₀.₇₅N and 11 Å of amorphous Si₃N₄, with no vacuum. In the plane the Al₀.₂₅Ga₀.₇₅N has r²SCAN's lattice constant of GaN (a = 3.184 Å). About a quarter of each plane's cations are Al, at random, but its band edges are an ordered alloy's. The film is one small network of about 3.0 g/cm³, which stands in for the glass. 10% of its atoms are H, which its band edges and permittivity leave out. Interface 1 has ten Ga–N and three Al–N bonds to the film. Interface 2 has seven N–Si bonds to the film, with three threefold N atoms left unbonded to it. Both faces' bonding was chosen by counting electrons, to fill every bond and to offset the crystal's polarisation. In r²SCAN the highest filled level, which lies mostly on N in the film, is 0.5 eV over the channel's valence edge. The cell has one twofold N atom, five fourfold N atoms and one fivefold Si atom. The cell has the bonds of a model of Si₃N₄ on the polar faces of GaN. That is one of 48 networks that were annealed by switching bonds under a model of springs, with 21 H atoms on chosen sorts of site. The learned potential PET-MAD relaxed the lowest, and r²SCAN chose among eight for a low energy, a clean gap, a small field in the channel and a usual density. The cell was aged until 47 anneals and pushes with PET-MAD proposed nothing that r²SCAN put 0.01 eV lower. r²SCAN then relaxed its atoms and its period. A real interface has many local structures, and this is only one.", "method": "Plane-wave PAW DFT in our DFT code, with waves that fade out about a cutoff of 510 eV and end at 561, the one k-point (¼, ¼, ¼) and 0.01 eV of Gaussian smearing. A model of springs sketched routes for this step, with its possible partners and the sides from which they meet. PET-MAD and another learned potential followed those, and proposed 4 routes. The meta-GGA r²SCAN took a single point at each one's top, and relaxed the ends of each, with all atoms free in a fixed lattice. It ran a climbing-image nudged elastic band of five inner images on 1 of them. The screened hybrid HSE06 then relaxed that route's ends and band again. The values in the double range-separated hybrid HISS are single points on HSE06's structures. The values in r²SCAN+rVV10 and the GGA RPBE are single points on r²SCAN's structures. The periodic images of each stage's fitted dipole are removed by this study's own model of layered dielectrics. Every functional's start, top and end were solved with a search for lower electronic states. This is one step at one site of one model, and another mechanism can be lower. The energies have no vibrations, tunnelling or temperature.", "known_errors": "Against 10 measured activation energies of H₂'s reaction with dangling bonds and of the H's loss, with zero-point terms, HSE06 was 0.35 eV off on average (16% of their size). That missed our marks, but beat predicting no change between like cases. The others' mean misses were: HISS 0.36 eV (17%), r²SCAN 0.39 eV (18%). At the Si and Ge of a channel, its barriers counted from H₂ in the gas were on average 0.33 eV too low (21%), and its energies to free an H atom 0.48 eV too high (18%). Some of the measured barriers count from H₂ dissolved in the oxide, which could move that first error by 0.1 eV (6%) either way. Those are all in Si, SiGe, SiC or SiO₂, and no other material's, passivant's or step's energy was checked. In 162 cases drawn at random, a wider search from another seed found a top over 0.1 eV lower in r²SCAN for 11, by up to 1.05 eV (65% of its barrier). In 124 cases, VASP's r²SCAN barrier on the same structures differed by 0.01 eV on average (0.9%). A site alone was relaxed once from the clean stack's structure, with no search for lower forms. ", "notes": ["The path was begun for the named step, so a more direct one between these ends can be much lower.", "In HSE06 and r²SCAN the step between the relaxed ends differs from its name, as N291–H295 also breaks and F294–H295 is parted at both ends."], "conventions": "The reaction energy is the end's less the start's. Each is this route's own local minimum, with the reactants or the products side by side, and their lowest form can lie well under it. Atoms keep their numbers in the clean stack, but for added ones and the site's own H, which follow those, and z runs across the layers. Each near atom is given in one periodic image, so a bond may cross the cell's edge. An IAO charge is an atom's charge in our DFT code's intrinsic atomic orbitals.", "bonds_in_HSE06": {"broken": ["Al136–H293", "N291–H295"], "formed": ["H293–H295"]}, "barrier_eV": {"HSE06": 0.37, "HISS": 0.47, "r²SCAN": 0.3, "r²SCAN+rVV10": 0.3, "RPBE": 0.26}, "reverse_barrier_eV": {"HSE06": 0.54, "HISS": 0.66, "r²SCAN": 0.49, "r²SCAN+rVV10": 0.47, "RPBE": 0.44}, "reaction_energy_eV": {"HSE06": -0.17, "HISS": -0.2, "r²SCAN": -0.18, "r²SCAN+rVV10": -0.17, "RPBE": -0.18}, "eV over the neutral passivated site alone and HF in the gas": {"start": {"HSE06": -0.63, "HISS": -0.69, "r²SCAN": -0.96, "r²SCAN+rVV10": -1.16, "RPBE": -0.2}, "top": {"HSE06": -0.26, "HISS": -0.23, "r²SCAN": -0.66, "r²SCAN+rVV10": -0.86, "RPBE": 0.05}, "end": {"HSE06": -0.8, "HISS": -0.89, "r²SCAN": -1.14, "r²SCAN+rVV10": -1.33, "RPBE": -0.38}}, "eV over the neutral passivated site alone and H₂ in the gas": {"start": {"HSE06": 1.08, "HISS": 1.13, "r²SCAN": 1.0, "r²SCAN+rVV10": 0.86, "RPBE": 1.35}, "top": {"HSE06": 1.45, "HISS": 1.59, "r²SCAN": 1.31, "r²SCAN+rVV10": 1.16, "RPBE": 1.61}, "end": {"HSE06": 0.91, "HISS": 0.93, "r²SCAN": 0.82, "r²SCAN+rVV10": 0.69, "RPBE": 1.17}}, "reaction_energy_between_the_separated_parts_eV": {"HSE06": -1.71, "HISS": -1.82, "r²SCAN": -1.96, "r²SCAN+rVV10": -2.02, "RPBE": -1.55}, "agreement_of_the_functionals": {"spread_of_the_barrier": "0.21 eV, or 57% of HSE06's barrier", "all_give_the_reaction_energy_one_sign": true}, "paths": {"HSE06": {"distance_along_it_angstrom": [0.0, 0.4, 0.74, 1.16, 1.48, 1.93, 2.27], "uncorrected_energy_eV": [0.0, 0.07, 0.36, 0.09, -0.05, -0.16, -0.18], "lengths_angstrom": {"Al136–H293": [1.65, 1.73, 1.93, 2.12, 2.25, 2.43, 2.63], "Al136–F294": [1.93, 1.84, 1.8, 1.77, 1.75, 1.72, 1.71], "N291–H295": [1.04, 1.07, 1.34, 1.74, 1.91, 2.04, 2.11], "H293–H295": [1.53, 1.4, 0.99, 0.78, 0.76, 0.75, 0.75], "F294–H295": [2.31, 2.24, 2.17, 2.1, 2.07, 2.04, 2.02]}}, "r²SCAN": {"distance_along_it_angstrom": [0.0, 0.38, 0.72, 1.11, 1.45, 1.86, 2.21], "uncorrected_energy_eV": [0.0, 0.06, 0.29, 0.09, -0.07, -0.17, -0.2], "lengths_angstrom": {"Al136–H293": [1.65, 1.73, 1.91, 2.09, 2.23, 2.41, 2.6], "Al136–F294": [1.93, 1.85, 1.81, 1.78, 1.75, 1.73, 1.71], "N291–H295": [1.04, 1.07, 1.34, 1.71, 1.89, 2.02, 2.09], "H293–H295": [1.51, 1.39, 0.99, 0.79, 0.76, 0.75, 0.75], "F294–H295": [2.3, 2.24, 2.17, 2.11, 2.08, 2.06, 2.05]}}}, "hydrogen's_vibrations_in_r²SCAN": {"moving_atoms_with_all_others_held": ["H293", "H295"], "harmonic_modes_per_cm": {"start": [698, 1026, 1149, 1171, 1704, 2823], "top": ["715i", 762, 1012, 1403, 1454, 1601], "end": [424, 549, 649, 691, 779, 4267]}, "zero_point_energy_to_add_eV": {"barrier": {"H": -0.145, "D": -0.103}, "reverse_barrier": {"H": -0.07, "D": -0.049}, "reaction_energy": {"H": -0.075, "D": -0.053}}}, "rates": {"about": "Estimates as (kT/h) exp(−barrier/kT), with any zero-point term above, and with no entropy or tunnelling. They are for atoms that already lie as at that end, so the supply of a reactant isn't in them. A barrier under 0.15 eV has none, nor has a path with no top between its ends, or an end that is held or that lies over a dip. The isotope ratio is from the harmonic partition functions of the modes above. An error of 0.1 eV is a factor of 18 at 125 °C, and of 6 at 400 °C.", "forward at 125 °C": {"log10_per_second": {"HSE06": 10.1, "HISS": 8.8, "r²SCAN": 11.0, "r²SCAN+rVV10": 11.0}, "spread_in_decades": 2.2, "rate_over_that_with_D_for_every_moving_H": 3.6}, "forward at 400 °C": {"log10_per_second": {"HSE06": 11.5, "HISS": 10.7, "r²SCAN": 12.0, "r²SCAN+rVV10": 12.0}, "spread_in_decades": 1.3, "rate_over_that_with_D_for_every_moving_H": 2.2}, "reverse at 125 °C": {"log10_per_second": {"HSE06": 7.0, "HISS": 5.5, "r²SCAN": 7.6, "r²SCAN+rVV10": 7.9, "RPBE": 8.2}, "spread_in_decades": 2.7, "rate_over_that_with_D_for_every_moving_H": 2.7}, "reverse at 400 °C": {"log10_per_second": {"HSE06": 9.6, "HISS": 8.7, "r²SCAN": 10.0, "r²SCAN+rVV10": 10.2, "RPBE": 10.4}, "spread_in_decades": 1.7, "rate_over_that_with_D_for_every_moving_H": 2.2}}, "electrons_in_HSE06": {"gap of Al₀.₂₅Ga₀.₇₅N, eV": 3.72, "start": {"iao_charges": {"H293": -0.31, "F294": -0.56, "H295": 0.31, "Al136": 1.0}}, "top": {"iao_charges": {"H293": -0.24, "F294": -0.57, "H295": 0.22, "Al136": 1.11}}, "end": {"iao_charges": {"H293": -0.03, "F294": -0.58, "H295": 0.07, "Al136": 1.18}}}, "ends_in_HSE06": {"start": [{"atom": "H293", "bonds_angstrom": {"Al136": 1.654}}, {"atom": "F294", "bonds_angstrom": {"Al136": 1.927}}, {"atom": "H295", "bonds_angstrom": {"N291": 1.04}}, {"atom": "Al136", "bonds_angstrom": {"H293": 1.654, "N121": 1.92, "F294": 1.927, "N129": 1.961, "N122": 2.017}}], "end": [{"atom": "H293", "bonds_angstrom": {"H295": 0.747}}, {"atom": "F294", "bonds_angstrom": {"Al136": 1.711}}, {"atom": "H295", "bonds_angstrom": {"H293": 0.747}}, {"atom": "Al136", "bonds_angstrom": {"F294": 1.711, "N129": 1.894, "N121": 1.909, "N122": 1.912}, "bond_angles_degrees": [92.5, 102.9, 110.7, 111.6, 117.6, 120.5]}]}, "near_atoms_in_HSE06_angstrom": {"start": {"H295": [-0.09, -0.14, 0.33], "H293": [-0.27, 0.67, -0.96], "N291": [-0.07, -0.64, 1.24], "H186": [-1.16, 1.34, 0.17], "F294": [-1.59, -1.22, -1.06], "N185": [-1.05, 1.96, 0.98], "H160": [2.31, -0.28, -0.77], "Si229": [-0.29, -2.37, 1.01], "Si203": [1.48, -0.3, 2.1], "Al136": [-1.11, 0.18, -2.29], "N281": [1.75, 1.27, 1.63], "Si193": [0.59, 2.48, 1.05], "Si194": [-1.8, -0.66, 2.1], "Ga137": [1.94, -0.49, -2.42], "N121": [0.19, -1.02, -3.03], "N261": [1.36, 2.85, -0.41], "N280": [-3.02, 0.4, 1.7], "Ga138": [1.0, 2.58, -2.29], "Ga142": [-0.21, -2.79, -2.23], "N122": [-0.76, 2.04, -2.99], "H156": [-3.35, -1.93, 0.26], "N124": [2.35, 1.32, -3.07], "N129": [-2.92, -0.12, -3.0], "N155": [-4.1, -1.43, -0.24], "Ga150": [-3.38, -1.87, -2.31], "N135": [-2.03, -3.2, -2.93]}, "top, those over 0.1 Å from the start": {"H295": [0.0, 0.0, 0.0], "H293": [0.04, 0.51, -0.85], "F294": [-1.64, -0.99, -1.02]}, "end, those over 0.1 Å from the start": {"H295": [0.37, 0.21, -0.54], "H293": [0.73, 0.8, -0.83], "N291": [-0.06, -0.66, 1.34], "H186": [-1.15, 1.18, 0.28], "F294": [-1.58, -0.21, -0.88], "H160": [2.5, -0.3, -0.8], "Al136": [-1.23, 0.23, -2.49], "Si194": [-1.7, -0.65, 2.07], "N129": [-2.99, -0.15, -3.07]}}, "other_routes_in_r²SCAN": ["Its start relaxed to quite another structure.", "Its start relaxed to quite another structure."], "run_times": ["r²SCAN relaxation in our DFT code (292 atoms): 58 s on 16 vCPUs (AMD EPYC).", "r²SCAN single point with a search for lower states in our DFT code, 5 runs (292 to 294 atoms): 137 to 459 s each on 16 vCPUs (AMD EPYC, AMD EPYC 9755, Intel Xeon).", "sketches of the reaction's routes from a model of springs: 4 s on 2 vCPUs (AMD EPYC).", "searches for saddles and their ends with a learned potential, and not DFT (294 atoms): 34 s on one shared H100.", "r²SCAN single point in our DFT code, 4 runs (294 atoms): 86 to 266 s each on 16 vCPUs (AMD EPYC 9755, Intel Xeon).", "r²SCAN relaxation of a reaction's end in our DFT code, 9 runs (292 to 294 atoms): 136 to 544 s each on 16 vCPUs (AMD EPYC, AMD EPYC 9755, Intel Xeon).", "search of the reaction's routes with the learned potential PET-MAD (294 atoms): 1,214 s on 16 vCPUs (Intel Xeon).", "r²SCAN elastic band in our DFT code (294 atoms): 1,119 s on 16 vCPUs (Intel Xeon).", "HSE06 relaxation in our DFT code (292 atoms): 342 s on 16 vCPUs (AMD EPYC).", "HSE06 single point with a search for lower states in our DFT code (292 atoms): 37 s on one H200.", "HSE06 relaxation of a reaction's end in our DFT code, 2 runs (294 atoms): 616 to 1,229 s each on 16 vCPUs (Intel Xeon).", "HSE06 elastic band in our DFT code (294 atoms): 4,025 s on 32 vCPUs (Intel Xeon).", "HSE06 single point with a search for lower states in our DFT code, 4 runs (292 to 294 atoms): 36 to 37 s each on one H100.", "HSE06 relaxation of a reaction's end in our DFT code (292 atoms): 18 s on one H100.", "HISS single point with a search for lower states in our DFT code (294 atoms): 1,148 s on 32 vCPUs (Intel Xeon).", "HISS single point with a search for lower states in our DFT code (292 atoms): 59 s on one H200.", "HISS single point with a search for lower states in our DFT code, 3 runs (292 to 294 atoms): 51 s each on one H100.", "RPBE single point with a search for lower states in our DFT code, 5 runs (292 to 294 atoms): 71 to 184 s each on 16 vCPUs (AMD EPYC, AMD EPYC 9755, Intel Xeon).", "r²SCAN+rVV10 single point with a search for lower states in our DFT code, 5 runs (292 to 294 atoms): 181 to 412 s each on 16 vCPUs (Intel Xeon).", "r²SCAN displacements of hydrogen in our DFT code, 3 runs (294 atoms): 520 to 874 s each on 16 vCPUs (AMD EPYC 9755, Intel Xeon)."]}